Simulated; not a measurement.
{"formula": "AgNiF3", "space_group": "R-3c", "property": "electric field gradients and quadrupole couplings", "method": {"name": "r²SCAN+U (U = 2.4 eV on Ni)", "program": "our DFT code", "known_error": "In our tests on 74 crystals, none a known magnet or with a U, 83 quadrupole couplings lay typically 10% from the measured ones, but small ones can be far off, and in four salts with nearly degenerate d orbitals Fe's Mössbauer splittings were mostly 1.6 to 3 times too large."}, "notes": ["The gradients are for atoms at rest. Vzz is the tensor's principal value of largest size. A coupling is the size of eQVzz/h, for the isotope's tabulated quadrupole moment Q (Stone, IAEA, INDC(NDS)-0833, 2021).", "The gradient at Ni is less sure than the known error says. In our repeats of gradients over 0.3 × 10²¹ V/m² that passed our other checks, our DFT code's and VASP's sizes differed by over a quarter at 17 of 48 sites of Ni and 12 of 44 of Ir, against 4% of all others.", "The gradients are those of the magnetic state, whose order, uneven filling of the orbitals or slight distortion can give a site a gradient or an asymmetry that the structure's symmetry forbids. Where it makes a site's atoms differ, the largest is given. An NQR line leaves out the hyperfine field of that order, which would split it.", "The remaining notes are on the crystal's structure and ground state.", "In our tests on five chlorides and bromides, the gap in r²SCAN with a U was up to 1.5 eV too narrow. We have tested no fluoride, whose gap may be several eV too narrow.", "r²SCAN+U can choose the wrong magnetic order, or give one to a crystal that really has none."], "structure": {"cell": {"a": 5.597, "c": 13.457}, "sites": [["Ag", "6a", 0, 0, 0.25], ["Ni", "6b", 0, 0, 0], ["F", "18e", 0.4283, 0, 0.25]], "relaxed_in": "r²SCAN+U (U = 2.4 eV on Ni)", "starting_structure": "a calculated one from the Alexandria database"}, "values": {"sites": {"Ag": {"Vzz_1e21_V_per_m2": 4.54, "asymmetry": 0.0}, "Ni": {"Vzz_1e21_V_per_m2": -0.08, "asymmetry": 0.0, "Vzz_axis": "along c", "isotope": "61Ni", "quadrupole_coupling_size_MHz": 0.315, "highest_NQR_line_MHz": 0.157}, "F": {"Vzz_1e21_V_per_m2": 8.16, "asymmetry": 0.34}}}, "ground_state": {"method": "r²SCAN+U", "program": "our DFT code", "energy_above_hull_meV_per_atom": 0, "magnetic_order": "antiferromagnetic"}, "notes_on_the_results": {"notes": ["By Löwdin's projections, Ni's d orbitals hold 8.19 electrons, and dxy + dx²−y² − (dxz + dyz)/2 − dz² is −0.02, with z along the axis of Vzz. These counts move charge from anions to cations, so they compare only between sites with like neighbours, and to about 0.03 electron. A positive imbalance makes Vzz more positive, but uneven p orbitals, which aren't counted, often outweigh it."]}, "run_times": {"this_property": ["Our DFT code, r²SCAN+U single point with electric field gradients (10 atoms, 7×7×7 k-mesh, spin-polarised): 41 s on 4 vCPUs (AMD EPYC).", "Our DFT code, r²SCAN+U single point (10 atoms, 7×7×7 k-mesh, spin-polarised): 52 s on 4 vCPUs (AMD EPYC).", "Together these used 6.2 vCPU-minutes."]}}